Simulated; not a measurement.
{"formula": "Rh3SnTe5", "space_group": "P2/m", "property": "orbital make-up of the electronic states", "method": {"name": "r²SCAN, with Löwdin's projections of the states", "program": "our DFT code", "known_error": "In our tests on 61 crystals, our DFT code and VASP agreed within 0.05 eV on a centre and 1 point on a share nine times in ten, but another choice of orbitals often changes a share by 10 to 60% of itself, and typically moves a centre by 0.1 eV, or by 0.3 for an early metal's d and 0.7 for a metal's p."}, "notes": ["Our DFT code projects the states on free atoms' orbitals, made orthogonal by Löwdin's method, and our own script averages over energy, so counts and shares are approximate.", "A shell's centre is the mean energy of the middle 80% of its filled states, over all its element's atoms, and its marks are the means around their 10% and 90% points. Its count includes its share of the bonds, so a formally empty shell has one too.", "Energies are from the Fermi level, and states are counted down to −12 eV, or −17 for Sn 5s, Sn 5p, Te 5s and Te 5p. A shell may have gaps between its marks, so its centre is a mean and needn't be a level. Weight in a distant band can pull a mark far out, and the centre too.", "Densities of states are of both spins, and are converged to about 5%, except beside narrow peaks and in dips. Those at the Fermi level are averaged over about 0.1 eV, so beside a steep edge they take in its tail.", "The rest of the states lies in shells that aren't named, such as most elements' outer s, or in no orbital, as between the atoms. Most metals' empty p shells aren't projected on, so their neighbours' counts and shares take in part of that weight.", "These states are calculated without spin–orbit coupling, which would split Sn 5p and Te 5p."], "structure": {"cell": {"a": 5.421, "b": 4.053, "c": 19.363, "beta": 90.75}, "sites": [["Rh", "1a", 0, 0, 0], ["Rh", "1h", 0.5, 0.5, 0.5], ["Rh", "2m", 0.0047, 0, 0.6667], ["Rh", "2n", 0.4944, 0.5, 0.8347], ["Sn", "2m", 0.229, 0, 0.211], ["Te", "2m", 0.2065, 0, 0.8768], ["Te", "2m", 0.2203, 0, 0.5437], ["Te", "2n", 0.2769, 0.5, 0.7141], ["Te", "2n", 0.2819, 0.5, 0.0459], ["Te", "2n", 0.2808, 0.5, 0.375]], "relaxed_in": "r²SCAN", "starting_structure": "a calculated one from the Alexandria database"}, "values": {"filled_shells": {"Rh 4d": {"electrons_per_atom": 8.3, "centre_eV": -3.12, "lower_mark_eV": -5.3, "upper_mark_eV": -1.7}, "Sn 5s": {"electrons_per_atom": 1.6, "centre_eV": -7.38, "lower_mark_eV": -8.9, "upper_mark_eV": -3.5}, "Sn 5p": {"electrons_per_atom": 2.4, "centre_eV": -3.15, "lower_mark_eV": null, "upper_mark_eV": -1.0}, "Te 5s": {"electrons_per_atom": 1.8, "centre_eV": -12.34, "lower_mark_eV": -13.6, "upper_mark_eV": -8.0}, "Te 5p": {"electrons_per_atom": 4.0, "centre_eV": -4.17, "lower_mark_eV": -6.5, "upper_mark_eV": -1.5}}, "states_at_the_fermi_level_per_eV_per_atom": 0.37, "mean_states_per_eV_per_atom_in_ranges_from_the_fermi_level": {"−1.5 to 0 eV": 0.31, "−0.3 to 0 eV": 0.34, "0 to 0.3 eV": 0.46, "0 to 1.5 eV": 0.6}, "shares_at_the_fermi_level_percent": {"Rh 4d": 41, "Te 5p": 41, "Te 5s": 9, "Sn 5p": 4, "Sn 5s": 1, "the rest": 3}, "states_at_the_fermi_level_per_eV_per_atom_of_its_element": {"Rh 4d": 0.46, "Sn 5s": 0.039, "Sn 5p": 0.15, "Te 5s": 0.057, "Te 5p": 0.28}}, "ground_state": {"method": "r²SCAN", "program": "our DFT code", "energy_above_hull_meV_per_atom": 5, "magnetic_order": "none"}, "notes_on_the_results": {"notes": ["Part of Sn 5p lies far down, among the s bands, which pull its lower mark down to −8.1 eV, so that isn't given as a value.", "Within 1.5 eV of the Fermi level the density of states, per eV and atom and averaged over about 0.1 eV, is highest (0.73) at the lower end of that range. Within 1.5 eV of the Fermi level it is lowest (0.19) at −0.80 eV."]}, "run_times": {"this_property": ["Our DFT code, r²SCAN single point with density of states (18 atoms, 189 k-points, 768-point k-mesh for the density of states): 3.1 min on 16 vCPUs (Intel Xeon)."]}}